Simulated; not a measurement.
{"formula": "LaBiCu2O2S2", "space_group": "P4mm", "property": "band gap under pressure", "method": {"name": "r²SCAN, from cells of slightly less and more volume with the shape and atoms relaxed, at 0 K", "program": "dft", "known_error": "In our tests of r²SCAN on nine mostly stiff crystals without moments, the gap's dE/d ln V was on average 1.0 eV from the measured one and its dE/dP 7 meV per GPa, though a soft crystal's error per GPa can be many times that."}, "notes": ["The remaining notes are on the crystal's structure and ground state.", "r²SCAN binds monovalent Cu in oxides too weakly against divalent Cu and the metal, by about 0.1 eV for each Cu atom in our test against measurement. So it makes Cu₂O unstable against CuO and Cu, though the real one is stable.", "The ground state's two gaps alone don't show whether spin–orbit coupling has inverted the bands.", "r²SCAN puts Cu's and Ag's filled d levels too high, so such a compound's gap is typically 0.6 to 1.1 eV too narrow, and can close.", "With spin–orbit coupling a gap in r²SCAN is usually too narrow, unless the bands are inverted, so it needn't be nearer the real one than the gap without."], "caution": "Some of these results are doubtful; see the notes after them.", "structure": {"cell": {"a": 3.924, "c": 8.579}, "sites": [["La", "1a", 0, 0, 0], ["Bi", "1b", 0.5, 0.5, 0.2965], ["Cu", "2c", 0.5, 0, 0.6567], ["O", "2c", 0.5, 0, 0.1614], ["S", "1a", 0, 0, 0.5071], ["S", "1b", 0.5, 0.5, 0.8286]], "relaxed_in": "r²SCAN", "starting_structure": "a calculated one from the Open Quantum Materials Database"}, "values": {"gap_slope_with_pressure_meV_per_GPa": 62.0, "gap_slope_with_log_volume_eV": -5.37, "least_direct_gap_slope_with_log_volume_eV": -5.54, "hydrostatic_bulk_modulus_GPa": 86.6}, "ground_state": {"method": "r²SCAN", "program": "dft", "energy_above_hull_meV_per_atom": 2, "band_gap_eV": 0.78, "band_gap_with_spin_orbit_eV": 0.56, "magnetic_order": "none"}, "notes_on_the_results": {"notes": ["With 2% less and more volume (steps of 0.02 in ln V), and the shape and atoms relaxed, the pressure changes by +1.83 and −1.64 GPa, which is a bulk modulus of 86.6 GPa. Each 1% of volume changes a by 0.24% and c by 0.51%.", "The r²SCAN gap changes by +107 meV when squeezed and by −107 meV when stretched, so dE/d ln V is −5.37 eV and dE/dP is 62.0 meV per GPa.", "The least direct gap changes by +111 meV when squeezed and by −111 meV when stretched, so its dE/d ln V is −5.54 eV and its dE/dP is 63.9 meV per GPa.", "Spin–orbit coupling may invert the bands, and these values, which leave it out, could then be far off."]}, "run_times": {"this_property": ["r²SCAN relaxation in a fixed cell, 5 runs (8 atoms, 294 k-points): from 18 s (1 step) to 43 s (5 steps) on 4 vCPUs (AMD EPYC), summing to 2.7 min.", "r²SCAN single point with band energies, 3 runs (8 atoms, 192 k-points): from 16 s (bands at 27 k-points) to 17 s (bands at 25 k-points) on 4 vCPUs (AMD EPYC), summing to 49 s.", "Together these used 14 vCPU-minutes."]}}